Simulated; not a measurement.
{"formula": "HfV2", "space_group": "I4_122", "property": "phonon-limited electrical resistivity", "method": {"name": "An attempt at harmonic phonons and their coupling to the electrons by linear response in r²SCAN, without spin–orbit coupling, and then at the Boltzmann equation, whose result our own script scales to the converged plasma energy", "program": "dft", "known_error": "In our tests it gave 0.35 to 1.6 times the measured resistivities of 37 compounds, and typically 0.85 times."}, "notes": ["The remaining notes are on the crystal's structure and ground state.", "A real form can lie above another if it is made at high pressure or temperature. DFT can also misrank two forms, as r²SCAN puts rutile above anatase, and hcp Co above bcc.", "r²SCAN can give a metal moments that are too large, or that the real one lacks, and can choose the wrong order."], "caution": "Some of these results are doubtful; see the notes after them.", "structure": {"cell": {"a": 5.402, "c": 6.893}, "sites": [["Hf", "4a", 0, 0, 0], ["V", "8f", 0.5085, 0.25, 0.125]], "relaxed_in": "r²SCAN", "starting_structure": "a measured one from the Crystallography Open Database"}, "values": {"resistivity_300K_microohm_cm": null}, "ground_state": {"method": "r²SCAN", "program": "dft", "energy_above_hull_meV_per_atom": 29, "magnetic_order": "antiferromagnetic"}, "notes_on_the_results": {"notes": ["No value is given. The ground state has moments, which a run in PBEsol didn't keep, and this calculation is of the crystal without them.", "Its electrons' mean free path would be only a few atomic spacings, where the Boltzmann equation fails. The run's numbers follow all the same. They may be far off.", "The DFT code relaxed the crystal again in r²SCAN, where its volume is 2.4% smaller and its cell's proportions change by 16%. Linear response gave its harmonic phonons and their coupling to the electrons, on a mesh that stands for a supercell 15 Å wide. The electrons' smearing of 0.4 eV, with which the phonons were calculated, can hide a weak charge-density wave. For the sums over the Fermi surface, the phonons and their coupling were interpolated onto a much denser mesh.", "By the Boltzmann equation, phonons give a perfect crystal 334 μΩ cm at 300 K, as the inverse of its mean conductivity. It is 299 in the plane of a and b, and 435 along c.", "Carriers, in r²SCAN: a plasma energy of 2.36 eV, 1.65 states per eV per atom at the Fermi level, and a root mean square speed of 0.15 × 10⁶ m/s. The plasma energy is a root mean square over directions. It is 2.55 in the plane of a and b, and 1.92 along c.", "Scattering: λ = 1.78, and λ_tr = 1.74 with each collision counted by how much it turns the current. Half of λ_tr comes from phonons under 14.5 meV. The lifetime, by Drude's formula, is 2.64 fs.", "In μΩ cm, the resistivity is 1207 λ_tr over the square of the plasma energy in eV, times 0.97 for how fully 300 K excites the phonons, and times 0.91 for the rest: the current favours the states that scatter least, and the bands change within kT of the Fermi level. With only the temperature and the phonons' excitation changed, as in Ziman's formula, it rises by 0.354% per K at 300 K, and falls to 59.5 μΩ cm at 77 K, where that formula errs high. Half of the resistivity at 77 K comes from phonons under 11.8 meV.", "The mean free path, weighted by the current, is 0.524 nm. That is so short that a real crystal's resistivity would begin to saturate, below this value. A square wire 8 nm wide along a, the best of three directions at right angles, would have 314 μΩ cm, if its walls scatter every electron diffusely. Wires in other directions may differ: in our two tests on cubic metals, they gave up to 7% more in NiAl, and about twice as much in ReO₃.", "By Drude's formula, the resistivity is scaled from the plasma energy on the Fermi surface's mesh to the converged one. The mean free path isn't scaled, and its change with the mesh isn't given. With an eighth of the points on the mesh for the Fermi surface, the resistivity comes out within 1%, and the wire's differs by 1%. The density of states on the mesh for the Fermi surface is 7% below the converged one, so λ is probably about as much too low. The figure that is given for the states at the Fermi level is the converged one, and not the mesh's. There were 2 runs, in which the phonons' mesh, the k-points and the Fermi surface's mesh stood for supercells of the following widths. At 13, 38 and 102 Å, the softest phonons depended much on their interpolation, and λ was 1.79. The run at 15, 31 and 92 Å gave this result. At q = (0.5, 0, 0.5) in the reciprocal axes of the cell that is given, where a distortion would double the primitive cell, the phonons are merely interpolated, so an instability there could be missed. Plainly interpolated, some phonons would be imaginary, and only their correction on a finer mesh of k-points makes them real, so λ is rougher than usual.", "Its λ is over 1.3, and one so large is often overstated. In our test, three compounds with one got about two to four times the λ that measurements give. The resistivity rises with λ. Spin fluctuations are left out, and if they are strong here they would add to the resistivity.", "The remaining notes are on the crystal's structure and ground state.", "The crystal's structure is within 0.1 Å of space group I4_1/amd.", "The crystal's relaxation began in space group Fd-3m with 6 atoms in the primitive cell, and didn't keep that symmetry.", "Another structure of this formula, one built by analogy with a form of ZrV₂, in space group P6_3/mmc, lies 8 meV per atom below the crystal.", "Against the structure on which the magnetic orders were first compared, the lowest one's relaxation strains the crystal by up to 6.9% and shifts atoms by up to 0.04 Å."]}, "run_times": {"this_property": ["r²SCAN single point (6 atoms, 5×5×5 k-mesh): 5 s on 4 vCPUs (Intel Xeon).", "r²SCAN relaxation, 2 runs (6 atoms): 12 s (400 k-points, 4 steps) and 19 s (7×7×7 k-mesh, 10 steps) on 4 vCPUs (Intel Xeon).", "r²SCAN relaxation (6 atoms, 10×10×10 k-mesh, 4 steps): 8 s on 16 vCPUs (AMD EPYC).", "r²SCAN DFPT electron–phonon coupling with its ground state, Boltzmann resistivity and Eliashberg equations, 2 runs (6 atoms): 7.7 min (6×6×6 k-mesh, 3×3×3 q-mesh, 18×18×18 fine k- and q-mesh) and 28 min (432 k-points, 16-point q-mesh, 8,192-point fine k- and q-mesh) on 60 vCPUs (AMD EPYC).", "Together these used 36 vCPU-hours."]}}